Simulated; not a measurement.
{"material": "a (001) superlattice of rock-salt SrO and BaO, with 3 and 1 planes of cations in turn, stress-free", "wanted": "its energy against competing phases", "series": ["a (001) superlattice of rock-salt SrO and BaO, stress-free: the number of planes of each changes", "a (hkl) superlattice of rock-salt SrO and BaO, with 3 and 1 planes of cations in turn, stress-free: the layers' plane changes"], "method": "Plane-wave PAW DFT in VASP 6.6.1 (a patched build, r10), at 0 K and without spin, in a neutral periodic cell, Sr₆Ba₂O₈. It has a cutoff of 600 eV, mostly the GW potentials, a correction for Pulay stress, and 18 k-points, moved a quarter of a step off Γ. The learned potential PET-MAD searched for distortions from 34 shaken starts, and PBEsol relaxed its lowest minimum. Each functional relaxed the atoms and the lattice itself, and went on downhill wherever a vibration at Γ was unstable, alone or with a strain, whose stiffness was taken from the learned potential. So only distortions with this cell's period were tried. Each other phase has its own search and relaxations, in a cell and on a k-mesh of its own. HSE06's energies are for the r²SCAN+rVV10 structures, as PBEsol's on a fine k-mesh plus the hybrid's change from it on a coarse one.", "definitions": "A formula unit is that of the undoped host, SrO, with its share of any added or missing atoms. Energies have no zero-point or thermal part, and no surfaces. A cell's framework is the bonds of the cations on Sr's sites, up to 1.3 times each one's mean length. The cell counts as its phase while it keeps most of the ideal framework's bonds, gains few others, and keeps roughly its shape, so it may be tilted, distorted, or rebuilt around a dopant. Coordinations are Hoppe's effective ones. Other compounds of these elements, which weren't tried, may lie lower.", "known_errors": ["Against measurements, where the first method is judged by marks that were set beforehand.", "Whether (Be,Mg)O films grow as rock salt or as wurtzite, in r²SCAN+rVV10, PBEsol, the LDA and HSE06: it's right in 2, 2, 2 and 2 of 2 (mark 100%). That passes.", "No superlattice has a check against measurements.", "No energy of splitting has a check against measurements.", "In four cases, finer k-meshes moved these energies by up to 1.5 meV per formula unit (6% of that difference), and HSE06's by up to 4 meV (1% of that one).", "The learned potential slightly favours polar forms. Of the first 135 cells that were searched again from another seed, two ended lower, by 1 and 4 meV per formula unit. "], "a_formula_unit_could_split_into": {"rock-salt SrO": 0.75, "rock-salt BaO": 0.25}, "its energy over the compounds into which it could split, in meV per formula unit": {"r²SCAN+rVV10": 64.3, "PBEsol": 55.9, "LDA": 62.7, "HSE06": 58.9, "methods_agree_on_the_sign": "yes"}, "each_phase_in_r²SCAN+rVV10": {"rock-salt": {"space_group": "P4/mmm", "a_b_c_A": [5.254, 5.254, 5.247], "volume_per_formula_unit_A3": 36.2, "mean_bond_A_and_coordination": {"Sr": [2.608, 5.9], "Ba": [2.657, 5.9]}, "framework's_bonds": {"ideal": 48, "lost": 0, "new": 0}, "largest_shift_from_an_ideal_site_A": 0.11, "HSE06_gap_eV": 3.64}, "rock-salt SrO": {"space_group": "Fm-3m", "a_b_c_A": [5.142, 5.142, 5.142], "volume_per_formula_unit_A3": 33.99, "mean_bond_A_and_coordination": {"Sr": [2.571, 6.0]}, "framework's_bonds": {"ideal": 48, "lost": 0, "new": 0}, "largest_shift_from_an_ideal_site_A": 0.0, "HSE06_gap_eV": 4.81}, "rock-salt BaO": {"space_group": "Fm-3m", "a_b_c_A": [5.521, 5.521, 5.521], "volume_per_formula_unit_A3": 42.08, "mean_bond_A_and_coordination": {"Ba": [2.761, 6.0]}, "framework's_bonds": {"ideal": 48, "lost": 0, "new": 0}, "largest_shift_from_an_ideal_site_A": 0.0, "HSE06_gap_eV": 3.31}}, "run_times": ["a search with the learned potential PET-MAD, 3 runs (16 atoms): 40 to 47 s each on 16 vCPUs (AMD EPYC).", "PBEsol relaxation in VASP, 6 runs (16 atoms): 122 to 214 s each on 16 vCPUs (AMD EPYC, Intel Xeon).", "PBEsol forces on displaced atoms in VASP, 3 runs (16 atoms): 356 to 649 s each on 16 vCPUs (AMD EPYC).", "r²SCAN+rVV10 relaxation in VASP, 3 runs (16 atoms): 925 to 1,218 s each on 16 vCPUs (AMD EPYC).", "PBEsol permittivity and Born charges by perturbation theory in VASP, 4 runs (16 atoms): 505 to 1,070 s each on 16 vCPUs (AMD EPYC).", "r²SCAN+rVV10 forces on displaced atoms in VASP, 4 runs (16 atoms): 663 to 1,448 s each on 16 vCPUs (AMD EPYC).", "r²SCAN+rVV10 relaxation under constant forces in VASP (16 atoms): 1,032 s on 16 vCPUs (AMD EPYC).", "r²SCAN+rVV10 levels on a fine mesh in VASP (16 atoms): 582 s on 16 vCPUs (AMD EPYC).", "PBEsol relaxation under constant forces in VASP (16 atoms): 310 s on 16 vCPUs (AMD EPYC).", "PBEsol levels on a fine mesh in VASP, 4 runs (16 atoms): 141 to 304 s each on 16 vCPUs (AMD EPYC, Intel Xeon).", "LDA relaxation in VASP, 3 runs (16 atoms): 287 to 322 s each on 16 vCPUs (AMD EPYC).", "LDA forces on displaced atoms in VASP, 3 runs (16 atoms): 158 to 502 s each on 16 vCPUs (AMD EPYC, Intel Xeon).", "LDA permittivity and Born charges by perturbation theory in VASP (16 atoms): 404 s on 16 vCPUs (Intel Xeon).", "LDA relaxation under constant forces in VASP (16 atoms): 353 s on 16 vCPUs (Intel Xeon).", "LDA levels on a fine mesh in VASP (16 atoms): 536 s on 16 vCPUs (AMD EPYC).", "HSE06 single point in VASP, 3 runs (16 atoms): 338 to 815 s each on 32 vCPUs (AMD EPYC).", "dielectric-dependent hybrid single point in VASP (16 atoms): 618 s on 32 vCPUs (AMD EPYC)."]}